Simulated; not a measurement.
{"material": "NbSn₂ on AlGaN₂(10-10)", "family": "contacts to nitride semiconductors", "design": {"semiconductor": "AlGaN2", "face": "(10-10)", "contact": "NbSn2"}, "name": "NbSn₂ on AlGaN₂(10-10)", "semiconductor": "AlGaN2", "semiconductor_face": "(10-10)", "contact": "NbSn2", "contact_structure": "relaxed from COD 1528219", "contact_space_group": "Fddd", "spin": "none, so any magnetic order is left out", "terminating_element": null, "segregated_element": null, "method": "Periodic cells of alternating semiconductor and contact, each with two interfaces and its own orientation of the contact, which takes the strain. The learned potential PET-MAD chose each cell's endings and arrangement. Our DFT code then relaxed all but the semiconductor's middle in r²SCAN (PAW, 480 eV). A barrier joins r²SCAN's Fermi level to the bulk's HSE06 band edges through the electrostatic potential in that middle, with spin–orbit coupling in the valence edge. It is the named face's, and the interface energy is the mean of that face's and the opposite one's. The interface energy is against the bulk semiconductor and the strained contact, whose strain energy is the learned potential's, at the chemical potentials given, which are in the middle of any range that is left free, and against the pure element for any added atoms. That with no reservoir has each cell at the potentials that favour it least, of those that the two crystals allow with the difference between the two mixed elements held as given. A relaxation has settled once its forces are under 0.12 eV/Å and the next step promises under 0.03 eV, or once they are under 0.35 eV/Å and two steps have gained under 0.03 eV.", "check_against_measurements": {"summary": "This method failed its comparison with measurements on such contacts. Against published electron barriers of 13 contacts on GaN and AlN, it was 1.16 eV off (root mean square), though studies of n-type and p-type layers differ by more than that among themselves. Within one study, the difference between two contacts was 1.00 eV off, which is worse than the 0.42 eV of predicting none. AlGaN₂, BN, most compounds and interface energies are unchecked. That comparison came before the search was made to favour stoichiometric faces, and a rerun of most of its cases was still worse than predicting none. The calculated gaps of GaN and AlN are 3.15 and 5.61 eV, against a measured 3.43 (Liu et al., MRS Proceedings) and 6.02 (Physical Review B 82, 075208, 2010). So these values are this method's, and aren't known to be a real contact's.", "properties": {}}, "notes": ["this face is nonpolar, but the ordered crystal's two sides differ, so the barrier is one side's, and is rough, as the potential's slope in the semiconductor's middle is followed in a straight line to the face", "every interface is clean and at 0 K; the search lets the outer 3 to 4 Å of each crystal mix, which for a reactive metal can take up most or all of the contact, as that may be only 11 Å thick", "the search is short and can miss the lowest arrangement, and the barriers have no image lowering or band bending", "the k-mesh is shifted to leave out the zone's centre, so states at a band's very edge aren't sampled; a negative barrier means that the Fermi level lies in the band, and its size is rough", "VASP supplied the band edges' small steps from the k-mesh to the true extrema, and the spin–orbit shift", "the two mixed elements' chemical potentials differ as the energies of formation of AlN and GaN do, or as nearly as the contact allows", "in choosing the cells, any more or less N than a stoichiometric face has was priced at whichever end of the semiconductor's range of chemical potentials favours it least", "AlGaN₂ is an ordered crystal, which stands for the alloy with equal parts"], "electron_barrier_eV": 1.65, "hole_barrier_eV": 2.54, "hse06_band_gap_eV": 4.18, "interface_energy_J_per_m2": 1.73, "interface_energy_with_no_reservoir_J_per_m2": 1.8, "values_are": "means over the cells", "cells_without_a_result": 0, "barrier_standard_error_eV": 0.19, "barrier_standard_error_is": "from the 0.27 eV by which such a contact's cells usually scatter", "chemical_potentials_against_the_elements_eV": {"Al": -2.6, "Ga": -0.65, "N": -0.65, "Nb": -0.3, "Sn": -0.15}, "cells": [{"contact_face": "(011)", "contact_strains_percent": [6.3, -1.9], "area_angstrom2": 64.1, "formula": "Al36Ga40N76Nb14Sn24", "electron_barrier_eV": 1.61, "hole_barrier_eV": 2.57, "interface_energy_J_per_m2": 1.66, "rough_electron_barrier_at_the_opposite_face_eV": 1.54, "k_mesh": [4, 4, 1], "largest_force_eV_per_angstrom": 0.075, "relaxation_settled": true, "thickest_mixed_layer_angstrom": 0.0, "contact_atoms": 38, "contact_atoms_over_3.6_angstrom_from_the_semiconductors": 24, "structure_from_the_learned_potential": {"lattice_angstrom": [[3.145, 5.098, 0.0], [-9.436, 5.098, 0.0], [-3.563, 2.996, 39.845]], "species": ["Sn", "Sn", "Nb", "Nb", "Sn", "Sn", "Sn", "Sn", "Sn", "Sn", "Nb", "Nb", "Nb", "Ga", "Ga", "N", "N", "Ga", "Ga", "N", "N", "N", "N", "N", "Al", "Al", "Al", "N", "Al", "N", "Ga", "Ga", "N", "Ga", "N", "N", "Ga", "N", "Al", "N", "Al", "N", "Al", "Al", "N", "N", "N", "N", "N", "Ga", "Ga", "Ga", "Ga", "Al", "N", "Al", "N", "Al", "N", "Al", "N", "Ga", "N", "Ga", "N", "Ga", "N", "Ga", "N", "Al", "N", "Al", "N", "Al", "N", "Al", "N", "Ga", "N", "Ga", "N", "Ga", "N", "Ga", "N", "Al", "N", "Al", "N", "Al", "N", "Al", "N", "Ga", "N", "Ga", "N", "Ga", "N", "Ga", "N", "Al", "N", "Al", "N", "Al", "N", "Al", "N", "Ga", "N", "Ga", "N", "Ga", "N", "Ga", "N", "Al", "N", "Al", "N", "Al", "N", "Al", "N", "Ga", "N", "Ga", "N", "Ga", "N", "Ga", "N", "Al", "Al", "Al", "Al", "N", "N", "N", "N", "N", "N", "Ga", "Ga", "Ga", "N", "N", "Ga", "Al", "Al", "Al", "N", "N", "N", "Al", "N", "N", "N", "Ga", "N", "N", "Ga", "Ga", "Ga", "Nb", "Nb", "Sn", "Nb", "Sn", "Sn", "Sn", "Sn", "Sn", "Nb", "Nb", "Sn", "Sn", "Sn", "Sn", "Nb", "Nb", "Sn", "Sn", "Sn", "Sn", "Nb", "Nb", "Sn", "Sn"], "cartesian_positions_angstrom": [[-7.872, 7.045, -18.114], [-3.824, 3.519, -18.018], [-2.881, 6.424, -17.394], [2.491, 5.012, -17.272], [-4.427, 8.821, -17.09], [-0.364, 5.099, -16.991], [-1.468, 2.492, -16.141], [-5.177, 5.77, -15.962], [-7.571, 7.864, -15.362], [-4.947, 2.93, -15.231], [1.61, 5.356, -14.311], [-1.737, 5.068, -14.287], [-7.536, 5.069, -14.26], [-0.171, 2.742, -13.3], [-3.026, 2.699, -13.278], [0.049, 0.607, -13.204], [-0.04, 5.697, -13.197], [-5.986, 7.723, -13.162], [-3.425, 7.681, -13.125], [-3.039, 5.749, -13.09], [-6.38, 5.757, -12.992], [0.005, 3.207, -11.415], [-3.168, 3.195, -11.393], [-6.286, 8.33, -11.354], [-0.009, 5.106, -11.346], [-6.272, 10.22, -11.341], [-3.152, 5.091, -11.317], [-3.145, 8.296, -11.318], [-6.283, 5.081, -11.245], [1.573, 5.683, -10.476], [-7.865, 7.641, -10.473], [-1.576, 2.547, -10.467], [-1.567, 5.657, -10.436], [-1.569, 7.614, -10.445], [-4.708, 5.676, -10.412], [-7.872, 5.684, -10.416], [-4.726, 7.64, -10.389], [1.57, 3.211, -8.658], [1.573, 5.104, -8.628], [-1.574, 3.2, -8.657], [-1.569, 5.094, -8.609], [-4.715, 3.199, -8.638], [-4.712, 5.091, -8.59], [-7.87, 5.108, -8.592], [-4.721, 8.313, -8.606], [0.004, 5.673, -7.726], [-0.01, 0.584, -7.72], [-6.291, 5.679, -7.714], [-3.139, 5.674, -7.713], [0.0, 2.547, -7.725], [-3.142, 2.538, -7.718], [-6.302, 7.644, -7.711], [-3.14, 7.638, -7.706], [-3.143, 5.103, -5.89], [-3.144, 3.209, -5.912], [0.002, 5.105, -5.896], [-0.001, 3.211, -5.916], [-6.29, 5.106, -5.89], [-3.144, 8.31, -5.905], [-0.002, 0.011, -5.893], [-6.294, 8.311, -5.907], [-4.718, 2.55, -4.994], [-1.573, 5.681, -4.994], [-1.573, 2.55, -4.994], [1.573, 5.681, -4.994], [-4.718, 7.647, -4.994], [-4.718, 5.681, -4.994], [1.573, 2.55, -4.994], [-7.864, 5.681, -4.994], [-1.573, 5.109, -3.178], [-1.573, 3.217, -3.178], [1.573, 5.109, -3.178], [1.573, 3.217, -3.178], [-4.718, 5.109, -3.178], [-4.718, 3.217, -3.178], [-7.864, 5.109, -3.178], [-4.718, 8.314, -3.178], [-3.145, 2.55, -2.27], [0.0, 5.681, -2.27], [0.0, 2.55, -2.27], [0.0, 0.584, -2.27], [-3.145, 7.647, -2.27], [-3.145, 5.681, -2.27], [-6.291, 7.647, -2.27], [-6.291, 5.681, -2.27], [0.0, 5.109, -0.454], [0.0, 3.217, -0.454], [0.0, 0.012, -0.454], [-6.291, 8.314, -0.454], [-3.145, 5.109, -0.454], [-3.145, 3.217, -0.454], [-6.291, 5.109, -0.454], [-3.145, 8.314, -0.454], [-1.573, 2.55, 0.454], [1.573, 5.681, 0.454], [1.573, 2.55, 0.454], [-7.864, 5.681, 0.454], [-4.718, 2.55, 0.454], [-1.573, 5.681, 0.454], [-4.718, 7.647, 0.454], [-4.718, 5.681, 0.454], [1.573, 5.109, 2.27], [1.573, 3.217, 2.27], [-7.864, 5.109, 2.27], [-4.718, 8.314, 2.27], [-1.573, 5.109, 2.27], [-1.573, 3.217, 2.27], [-4.718, 5.109, 2.27], [-4.718, 3.217, 2.27], [0.0, 2.55, 3.178], [0.0, 0.584, 3.178], [-6.291, 7.647, 3.178], [-6.291, 5.681, 3.178], [-3.145, 2.55, 3.178], [0.0, 5.681, 3.178], [-3.145, 7.647, 3.178], [-3.145, 5.681, 3.178], [0.0, 0.012, 4.994], [-6.291, 8.314, 4.994], [-6.291, 5.109, 4.994], [-3.145, 8.314, 4.994], [0.0, 5.109, 4.994], [0.0, 3.217, 4.994], [-3.145, 5.109, 4.994], [-3.145, 3.217, 4.994], [1.57, 2.554, 5.894], [-7.866, 5.687, 5.905], [-4.719, 7.649, 5.887], [-4.718, 5.687, 5.906], [-1.57, 2.551, 5.895], [1.571, 5.684, 5.913], [-4.717, 2.552, 5.888], [-1.57, 5.685, 5.905], [-1.56, 5.106, 7.702], [-7.873, 5.109, 7.703], [-4.711, 5.114, 7.706], [1.568, 5.107, 7.716], [-4.712, 3.222, 7.717], [-4.727, 8.314, 7.72], [1.561, 3.214, 7.732], [-1.562, 3.212, 7.733], [-6.298, 5.682, 8.609], [-3.127, 5.697, 8.609], [-3.145, 7.652, 8.588], [-6.298, 7.636, 8.599], [-3.143, 2.542, 8.603], [-0.006, 0.576, 8.639], [-0.002, 5.672, 8.645], [0.002, 2.541, 8.641], [-6.311, 5.127, 10.404], [-3.069, 5.15, 10.406], [-6.321, 10.169, 10.432], [-3.123, 3.264, 10.421], [-3.146, 8.345, 10.42], [-6.329, 8.274, 10.446], [0.0, 5.108, 10.463], [0.003, 3.205, 10.528], [-4.693, 5.725, 11.225], [1.567, 5.678, 11.315], [-4.707, 2.648, 11.319], [-7.896, 5.607, 11.339], [-1.53, 5.784, 11.348], [-4.717, 7.762, 11.356], [-1.593, 2.525, 11.35], [-7.871, 7.57, 11.389], [-4.457, 5.714, 13.206], [-8.039, 5.322, 13.502], [1.475, 5.329, 13.533], [-1.57, 6.018, 13.518], [-2.539, 3.332, 13.728], [-6.433, 7.839, 13.786], [-6.031, 3.355, 13.965], [0.468, 1.923, 15.569], [-3.314, 5.877, 15.83], [-6.242, 5.736, 15.79], [-0.785, 4.465, 15.872], [-3.108, 2.242, 16.4], [-5.344, 8.836, 16.395], [1.615, 4.927, 17.59], [-5.468, 3.613, 17.68], [-4.639, 6.586, 18.175], [-0.639, 2.759, 18.113], [-2.044, 5.175, 18.495], [-7.525, 6.463, 18.413], [-2.986, 2.259, 19.884], [-5.25, 8.739, 19.851], [-2.731, 7.325, 20.254], [-0.406, 0.896, 20.193], [-4.974, 5.056, 20.604], [0.581, 3.844, 20.618]]}, "structure_relaxed_in_r2scan": {"lattice_angstrom": [[3.145, 5.098, 0.0], [-9.436, 5.098, 0.0], [-3.518, 3.155, 39.785]], "species": ["Sn", "Sn", "Nb", "Nb", "Sn", "Sn", "Sn", "Sn", "Sn", "Sn", "Nb", "Nb", "Nb", "Ga", "Ga", "N", "N", "Ga", "Ga", "N", "N", "N", "N", "N", "Al", "Al", "Al", "N", "Al", "N", "Ga", "Ga", "N", "Ga", "N", "N", "Ga", "N", "Al", "N", "Al", "N", "Al", "Al", "N", "N", "N", "N", "N", "Ga", "Ga", "Ga", "Ga", "Al", "N", "Al", "N", "Al", "N", "Al", "N", "Ga", "N", "Ga", "N", "Ga", "N", "Ga", "N", "Al", "N", "Al", "N", "Al", "N", "Al", "N", "Ga", "N", "Ga", "N", "Ga", "N", "Ga", "N", "Al", "N", "Al", "N", "Al", "N", "Al", "N", "Ga", "N", "Ga", "N", "Ga", "N", "Ga", "N", "Al", "N", "Al", "N", "Al", "N", "Al", "N", "Ga", "N", "Ga", "N", "Ga", "N", "Ga", "N", "Al", "N", "Al", "N", "Al", "N", "Al", "N", "Ga", "N", "Ga", "N", "Ga", "N", "Ga", "N", "Al", "Al", "Al", "Al", "N", "N", "N", "N", "N", "N", "Ga", "Ga", "Ga", "N", "N", "Ga", "Al", "Al", "Al", "N", "N", "N", "Al", "N", "N", "N", "Ga", "N", "N", "Ga", "Ga", "Ga", "Nb", "Nb", "Sn", "Nb", "Sn", "Sn", "Sn", "Sn", "Sn", "Nb", "Nb", "Sn", "Sn", "Sn", "Sn", "Nb", "Nb", "Sn", "Sn", "Sn", "Sn", "Nb", "Nb", "Sn", "Sn"], "cartesian_positions_angstrom": [[-7.85, 7.038, -18.083], [-3.819, 3.432, -17.98], [-2.824, 6.352, -17.343], [2.567, 4.928, -17.322], [-4.385, 8.753, -17.076], [-0.289, 5.074, -16.947], [-1.41, 2.376, -16.195], [-5.155, 5.769, -15.964], [-7.48, 7.922, -15.347], [-4.977, 2.957, -15.2], [1.601, 5.408, -14.288], [-1.79, 5.019, -14.265], [-7.506, 5.07, -14.238], [-0.156, 2.764, -13.323], [-3.018, 2.699, -13.294], [0.078, 0.644, -13.199], [-0.07, 5.696, -13.189], [-5.985, 7.758, -13.165], [-3.43, 7.702, -13.12], [-3.045, 5.786, -13.066], [-6.359, 5.783, -12.986], [0.001, 3.224, -11.402], [-3.172, 3.206, -11.38], [-6.287, 8.352, -11.334], [-0.016, 5.118, -11.358], [-6.271, 10.242, -11.356], [-3.153, 5.102, -11.326], [-3.148, 8.325, -11.293], [-6.287, 5.108, -11.254], [1.57, 5.698, -10.47], [-7.869, 7.662, -10.482], [-1.579, 2.562, -10.479], [-1.571, 5.672, -10.422], [-1.572, 7.626, -10.454], [-4.71, 5.697, -10.399], [-7.874, 5.706, -10.405], [-4.727, 7.658, -10.397], [1.568, 3.22, -8.645], [1.571, 5.115, -8.642], [-1.575, 3.208, -8.645], [-1.571, 5.104, -8.618], [-4.716, 3.208, -8.624], [-4.714, 5.102, -8.6], [-7.874, 5.12, -8.603], [-4.722, 8.322, -8.594], [0.003, 5.681, -7.719], [-0.012, 0.592, -7.713], [-6.293, 5.688, -7.706], [-3.141, 5.682, -7.705], [-0.001, 2.555, -7.73], [-3.143, 2.545, -7.724], [-6.304, 7.652, -7.716], [-3.141, 7.645, -7.711], [-3.144, 5.105, -5.897], [-3.144, 3.21, -5.903], [0.002, 5.107, -5.904], [-0.0, 3.212, -5.906], [-6.292, 5.108, -5.897], [-3.144, 8.311, -5.896], [-0.004, 0.012, -5.901], [-6.294, 8.312, -5.898], [-4.718, 2.55, -4.994], [-1.573, 5.681, -4.994], [-1.573, 2.55, -4.994], [1.573, 5.681, -4.994], [-4.718, 7.647, -4.994], [-4.718, 5.681, -4.994], [1.573, 2.55, -4.994], [-7.864, 5.681, -4.994], [-1.573, 5.109, -3.178], [-1.573, 3.217, -3.178], [1.573, 5.109, -3.178], [1.573, 3.217, -3.178], [-4.718, 5.109, -3.178], [-4.718, 3.217, -3.178], [-7.864, 5.109, -3.178], [-4.718, 8.314, -3.178], [-3.145, 2.55, -2.27], [0.0, 5.681, -2.27], [0.0, 2.55, -2.27], [0.0, 0.584, -2.27], [-3.145, 7.647, -2.27], [-3.145, 5.681, -2.27], [-6.291, 7.647, -2.27], [-6.291, 5.681, -2.27], [0.0, 5.109, -0.454], [0.0, 3.217, -0.454], [0.0, 0.012, -0.454], [-6.291, 8.314, -0.454], [-3.145, 5.109, -0.454], [-3.145, 3.217, -0.454], [-6.291, 5.109, -0.454], [-3.145, 8.314, -0.454], [-1.573, 2.55, 0.454], [1.573, 5.681, 0.454], [1.573, 2.55, 0.454], [-7.864, 5.681, 0.454], [-4.718, 2.55, 0.454], [-1.573, 5.681, 0.454], [-4.718, 7.647, 0.454], [-4.718, 5.681, 0.454], [1.573, 5.109, 2.27], [1.573, 3.217, 2.27], [-7.864, 5.109, 2.27], [-4.718, 8.314, 2.27], [-1.573, 5.109, 2.27], [-1.573, 3.217, 2.27], [-4.718, 5.109, 2.27], [-4.718, 3.217, 2.27], [0.0, 2.55, 3.178], [0.0, 0.584, 3.178], [-6.291, 7.647, 3.178], [-6.291, 5.681, 3.178], [-3.145, 2.55, 3.178], [0.0, 5.681, 3.178], [-3.145, 7.647, 3.178], [-3.145, 5.681, 3.178], [0.0, 0.012, 4.994], [-6.291, 8.314, 4.994], [-6.291, 5.109, 4.994], [-3.145, 8.314, 4.994], [0.0, 5.109, 4.994], [0.0, 3.217, 4.994], [-3.145, 5.109, 4.994], [-3.145, 3.217, 4.994], [1.568, 2.552, 5.908], [-7.868, 5.687, 5.895], [-4.721, 7.645, 5.894], [-4.719, 5.685, 5.89], [-1.569, 2.547, 5.909], [1.572, 5.681, 5.906], [-4.717, 2.547, 5.897], [-1.569, 5.682, 5.892], [-1.565, 5.099, 7.708], [-7.882, 5.106, 7.71], [-4.721, 5.109, 7.708], [1.564, 5.103, 7.73], [-4.718, 3.215, 7.707], [-4.739, 8.31, 7.704], [1.548, 3.207, 7.731], [-1.567, 3.201, 7.732], [-6.308, 5.683, 8.588], [-3.135, 5.694, 8.577], [-3.157, 7.646, 8.589], [-6.308, 7.633, 8.611], [-3.153, 2.534, 8.621], [-0.009, 0.573, 8.642], [-0.006, 5.666, 8.635], [-0.008, 2.535, 8.675], [-6.321, 5.131, 10.408], [-3.086, 5.143, 10.396], [-6.332, 10.158, 10.464], [-3.135, 3.257, 10.409], [-3.181, 8.353, 10.385], [-6.338, 8.267, 10.433], [-0.009, 5.094, 10.481], [-0.022, 3.19, 10.538], [-4.701, 5.704, 11.175], [1.553, 5.652, 11.328], [-4.744, 2.691, 11.314], [-7.895, 5.62, 11.34], [-1.549, 5.796, 11.296], [-4.719, 7.706, 11.339], [-1.627, 2.494, 11.389], [-7.88, 7.587, 11.44], [-4.412, 5.69, 13.206], [-8.019, 5.403, 13.484], [1.464, 5.3, 13.644], [-1.754, 6.037, 13.419], [-2.453, 3.333, 13.769], [-6.272, 7.888, 13.698], [-5.926, 3.432, 13.972], [0.544, 2.083, 15.468], [-3.272, 5.915, 15.811], [-6.181, 5.804, 15.72], [-0.733, 4.572, 15.814], [-3.005, 2.294, 16.43], [-5.308, 8.863, 16.35], [1.69, 4.958, 17.569], [-5.411, 3.661, 17.604], [-4.56, 6.654, 18.136], [-0.55, 2.829, 18.08], [-1.927, 5.241, 18.485], [-7.448, 6.556, 18.365], [-2.882, 2.349, 19.802], [-5.233, 8.744, 19.851], [-2.631, 7.407, 20.194], [-0.309, 0.937, 20.187], [-4.885, 5.089, 20.496], [0.613, 3.958, 20.597]]}}, {"contact_face": "(011)", "contact_strains_percent": [6.3, -1.9], "area_angstrom2": 64.1, "formula": "Al32Ga36N68Nb14Sn25", "electron_barrier_eV": 1.68, "hole_barrier_eV": 2.5, "interface_energy_J_per_m2": 1.81, "rough_electron_barrier_at_the_opposite_face_eV": 1.57, "k_mesh": [4, 4, 1], "largest_force_eV_per_angstrom": 0.081, "relaxation_settled": true, "thickest_mixed_layer_angstrom": 0.0, "contact_atoms": 39, "contact_atoms_over_3.6_angstrom_from_the_semiconductors": 25, "structure_from_the_learned_potential": {"lattice_angstrom": [[3.145, 5.098, 0.0], [-9.436, 5.098, 0.0], [-0.616, 3.707, 37.502]], "species": ["Sn", "Sn", "Nb", "Sn", "Nb", "Sn", "Sn", "Sn", "Sn", "Sn", "Nb", "Nb", "Nb", "N", "Ga", "N", "Ga", "Ga", "Ga", "N", "N", "Al", "Al", "N", "N", "Al", "N", "Al", "N", "N", "N", "N", "Ga", "Ga", "N", "Ga", "Ga", "Al", "N", "Al", "N", "Al", "N", "Al", "N", "Ga", "N", "Ga", "N", "Ga", "N", "Ga", "N", "Al", "N", "Al", "N", "Al", "N", "Al", "N", "Ga", "N", "Ga", "N", "Ga", "N", "Ga", "N", "Al", "N", "Al", "N", "Al", "N", "Al", "N", "Ga", "N", "Ga", "N", "Ga", "N", "Ga", "N", "Al", "N", "Al", "N", "Al", "N", "Al", "N", "Ga", "N", "Ga", "N", "Ga", "N", "Ga", "N", "Al", "N", "Al", "N", "Al", "N", "Al", "N", "Ga", "N", "Ga", "N", "Ga", "N", "Ga", "N", "Al", "Al", "Al", "Al", "N", "N", "N", "N", "N", "Ga", "N", "Ga", "N", "N", "Ga", "Ga", "Al", "N", "Al", "Al", "Al", "N", "N", "N", "N", "Ga", "N", "N", "Ga", "N", "Ga", "Ga", "Sn", "Nb", "Nb", "Nb", "Sn", "Sn", "Sn", "Sn", "Sn", "Nb", "Sn", "Nb", "Sn", "Sn", "Sn", "Sn", "Nb", "Nb", "Sn", "Sn", "Sn", "Sn", "Nb", "Nb", "Sn", "Sn"], "cartesian_positions_angstrom": [[-2.735, 8.629, -18.567], [-1.027, 1.801, -14.969], [1.212, 4.056, -14.469], [-3.403, 8.159, -14.432], [-4.204, 5.282, -14.361], [-1.345, 5.418, -14.195], [-6.664, 6.713, -13.949], [-5.923, 9.676, -12.893], [-3.511, 3.046, -12.896], [0.12, 2.792, -12.277], [-3.292, 6.232, -11.752], [-6.319, 4.685, -11.714], [0.0, 5.643, -11.563], [-4.655, 5.712, -10.521], [-4.989, 7.932, -10.504], [-1.683, 5.755, -10.472], [-4.737, 2.766, -10.439], [-1.698, 2.606, -10.455], [-7.471, 7.487, -10.418], [-7.43, 5.448, -10.371], [1.411, 5.694, -10.335], [-4.716, 5.168, -8.645], [-1.587, 5.134, -8.641], [-1.587, 3.238, -8.671], [1.578, 3.151, -8.646], [1.573, 5.046, -8.597], [-4.697, 3.266, -8.614], [-7.83, 5.067, -8.566], [-4.747, 8.293, -8.594], [0.002, 0.564, -7.737], [-3.141, 5.701, -7.737], [-0.011, 5.675, -7.722], [-3.148, 7.656, -7.729], [-0.003, 2.525, -7.751], [-6.27, 5.679, -7.688], [-3.14, 2.542, -7.709], [-6.297, 7.633, -7.669], [-3.146, 5.116, -5.9], [-3.142, 3.219, -5.916], [-0.004, 5.099, -5.893], [-0.004, 3.202, -5.936], [-6.283, 5.097, -5.876], [-3.145, 8.304, -5.914], [0.001, 0.015, -5.888], [-6.294, 8.321, -5.887], [-4.718, 2.55, -4.994], [-1.573, 5.681, -4.994], [-1.573, 2.55, -4.994], [1.573, 5.681, -4.994], [-4.718, 7.647, -4.994], [-4.718, 5.681, -4.994], [1.573, 2.55, -4.994], [-7.864, 5.681, -4.994], [-1.573, 5.109, -3.178], [-1.573, 3.217, -3.178], [1.573, 5.109, -3.178], [1.573, 3.217, -3.178], [-4.718, 5.109, -3.178], [-4.718, 3.217, -3.178], [-7.864, 5.109, -3.178], [-4.718, 8.314, -3.178], [-3.145, 2.55, -2.27], [0.0, 5.681, -2.27], [0.0, 2.55, -2.27], [0.0, 0.584, -2.27], [-3.145, 7.647, -2.27], [-3.145, 5.681, -2.27], [-6.291, 7.647, -2.27], [-6.291, 5.681, -2.27], [0.0, 5.109, -0.454], [0.0, 3.217, -0.454], [0.0, 0.012, -0.454], [-6.291, 8.314, -0.454], [-3.145, 5.109, -0.454], [-3.145, 3.217, -0.454], [-6.291, 5.109, -0.454], [-3.145, 8.314, -0.454], [-1.573, 2.55, 0.454], [1.573, 5.681, 0.454], [1.573, 2.55, 0.454], [-7.864, 5.681, 0.454], [-4.718, 2.55, 0.454], [-1.573, 5.681, 0.454], [-4.718, 7.647, 0.454], [-4.718, 5.681, 0.454], [1.573, 5.109, 2.27], [1.573, 3.217, 2.27], [-7.864, 5.109, 2.27], [-4.718, 8.314, 2.27], [-1.573, 5.109, 2.27], [-1.573, 3.217, 2.27], [-4.718, 5.109, 2.27], [-4.718, 3.217, 2.27], [0.0, 2.55, 3.178], [0.0, 0.584, 3.178], [-6.291, 7.647, 3.178], [-6.291, 5.681, 3.178], [-3.145, 2.55, 3.178], [0.0, 5.681, 3.178], [-3.145, 7.647, 3.178], [-3.145, 5.681, 3.178], [0.0, 0.012, 4.994], [-6.291, 8.314, 4.994], [-6.291, 5.109, 4.994], [-3.145, 8.314, 4.994], [0.0, 5.109, 4.994], [0.0, 3.217, 4.994], [-3.145, 5.109, 4.994], [-3.145, 3.217, 4.994], [1.576, 2.551, 5.892], [-7.864, 5.684, 5.908], [-4.72, 7.649, 5.894], [-4.721, 5.686, 5.911], [-1.571, 2.549, 5.888], [1.575, 5.685, 5.907], [-4.72, 2.553, 5.886], [-1.574, 5.687, 5.899], [-1.572, 5.109, 7.693], [-7.865, 5.102, 7.706], [1.583, 5.11, 7.707], [-4.727, 5.115, 7.714], [1.585, 3.216, 7.729], [-4.726, 3.222, 7.722], [-1.564, 3.214, 7.728], [-4.727, 8.306, 7.739], [-0.003, 5.69, 8.596], [0.017, 2.538, 8.599], [0.013, 0.576, 8.633], [-3.151, 2.549, 8.584], [-3.142, 5.683, 8.611], [-6.309, 5.674, 8.644], [-3.147, 7.638, 8.605], [-6.294, 7.637, 8.638], [0.006, 5.146, 10.392], [0.048, 3.254, 10.443], [-6.269, 10.202, 10.448], [-6.34, 5.092, 10.444], [-3.136, 5.13, 10.411], [-3.152, 8.295, 10.463], [-3.161, 3.246, 10.434], [-6.301, 8.305, 10.515], [1.58, 5.802, 11.182], [-1.557, 2.632, 11.235], [-4.732, 5.666, 11.251], [-1.565, 5.709, 11.302], [-7.877, 7.585, 11.384], [-7.884, 5.657, 11.415], [-4.704, 7.637, 11.369], [-1.571, 7.668, 11.359], [1.604, 5.555, 13.314], [-5.0, 5.57, 13.297], [-1.282, 5.595, 13.439], [-7.911, 5.686, 13.749], [-0.064, 3.009, 13.94], [-6.294, 8.132, 13.967], [-3.288, 3.197, 13.933], [-3.25, 8.056, 14.027], [-5.895, 5.821, 16.028], [-3.137, 5.608, 15.48], [-0.462, 4.936, 16.312], [1.185, 2.269, 16.484], [-6.629, 9.918, 16.389], [-3.084, 3.194, 16.999], [-1.012, 1.863, 18.449], [-2.782, 7.585, 17.476], [-4.47, 5.276, 18.565], [0.959, 4.11, 18.726], [-7.591, 4.62, 18.268], [-1.63, 5.385, 19.305], [-6.167, 9.729, 20.718], [-3.913, 3.25, 20.472], [0.774, 5.982, 20.884], [-6.361, 4.834, 20.869], [-4.007, 6.936, 21.122], [-0.068, 2.995, 21.308]]}, "structure_relaxed_in_r2scan": {"lattice_angstrom": [[3.145, 5.098, 0.0], [-9.436, 5.098, 0.0], [-0.706, 3.904, 37.555]], "species": ["Sn", "Sn", "Nb", "Sn", "Nb", "Sn", "Sn", "Sn", "Sn", "Sn", "Nb", "Nb", "Nb", "N", "Ga", "N", "Ga", "Ga", "Ga", "N", "N", "Al", "Al", "N", "N", "Al", "N", "Al", "N", "N", "N", "N", "Ga", "Ga", "N", "Ga", "Ga", "Al", "N", "Al", "N", "Al", "N", "Al", "N", "Ga", "N", "Ga", "N", "Ga", "N", "Ga", "N", "Al", "N", "Al", "N", "Al", "N", "Al", "N", "Ga", "N", "Ga", "N", "Ga", "N", "Ga", "N", "Al", "N", "Al", "N", "Al", "N", "Al", "N", "Ga", "N", "Ga", "N", "Ga", "N", "Ga", "N", "Al", "N", "Al", "N", "Al", "N", "Al", "N", "Ga", "N", "Ga", "N", "Ga", "N", "Ga", "N", "Al", "N", "Al", "N", "Al", "N", "Al", "N", "Ga", "N", "Ga", "N", "Ga", "N", "Ga", "N", "Al", "Al", "Al", "Al", "N", "N", "N", "N", "N", "Ga", "N", "Ga", "N", "N", "Ga", "Ga", "Al", "N", "Al", "Al", "Al", "N", "N", "N", "N", "Ga", "N", "N", "Ga", "N", "Ga", "Ga", "Sn", "Nb", "Nb", "Nb", "Sn", "Sn", "Sn", "Sn", "Sn", "Nb", "Sn", "Nb", "Sn", "Sn", "Sn", "Sn", "Nb", "Nb", "Sn", "Sn", "Sn", "Sn", "Nb", "Nb", "Sn", "Sn"], "cartesian_positions_angstrom": [[-3.188, 8.378, -18.32], [-0.911, 1.869, -14.967], [1.254, 4.126, -14.476], [-3.293, 8.141, -14.377], [-4.176, 5.298, -14.337], [-1.309, 5.454, -14.157], [-6.629, 6.743, -14.038], [-5.794, 9.704, -13.073], [-3.472, 3.11, -12.744], [0.256, 2.86, -12.262], [-3.31, 6.178, -11.739], [-6.327, 4.67, -11.663], [-0.018, 5.643, -11.552], [-4.693, 5.697, -10.481], [-4.997, 7.915, -10.51], [-1.685, 5.763, -10.45], [-4.828, 2.767, -10.415], [-1.622, 2.638, -10.497], [-7.432, 7.494, -10.427], [-7.446, 5.498, -10.355], [1.4, 5.766, -10.331], [-4.723, 5.164, -8.635], [-1.591, 5.136, -8.635], [-1.583, 3.248, -8.671], [1.582, 3.172, -8.637], [1.564, 5.066, -8.619], [-4.702, 3.259, -8.588], [-7.827, 5.076, -8.576], [-4.736, 8.3, -8.581], [-0.0, 0.575, -7.734], [-3.145, 5.703, -7.72], [-0.012, 5.683, -7.712], [-3.152, 7.657, -7.721], [-0.001, 2.534, -7.764], [-6.273, 5.688, -7.673], [-3.13, 2.545, -7.724], [-6.296, 7.642, -7.677], [-3.146, 5.112, -5.906], [-3.141, 3.215, -5.908], [-0.005, 5.1, -5.903], [-0.004, 3.201, -5.926], [-6.285, 5.101, -5.884], [-3.144, 8.306, -5.896], [-0.0, 0.017, -5.903], [-6.293, 8.321, -5.876], [-4.718, 2.55, -4.994], [-1.573, 5.681, -4.994], [-1.573, 2.55, -4.994], [1.573, 5.681, -4.994], [-4.718, 7.647, -4.994], [-4.718, 5.681, -4.994], [1.573, 2.55, -4.994], [-7.864, 5.681, -4.994], [-1.573, 5.109, -3.178], [-1.573, 3.217, -3.178], [1.573, 5.109, -3.178], [1.573, 3.217, -3.178], [-4.718, 5.109, -3.178], [-4.718, 3.217, -3.178], [-7.864, 5.109, -3.178], [-4.718, 8.314, -3.178], [-3.145, 2.55, -2.27], [0.0, 5.681, -2.27], [0.0, 2.55, -2.27], [0.0, 0.584, -2.27], [-3.145, 7.647, -2.27], [-3.145, 5.681, -2.27], [-6.291, 7.647, -2.27], [-6.291, 5.681, -2.27], [0.0, 5.109, -0.454], [0.0, 3.217, -0.454], [0.0, 0.012, -0.454], [-6.291, 8.314, -0.454], [-3.145, 5.109, -0.454], [-3.145, 3.217, -0.454], [-6.291, 5.109, -0.454], [-3.145, 8.314, -0.454], [-1.573, 2.55, 0.454], [1.573, 5.681, 0.454], [1.573, 2.55, 0.454], [-7.864, 5.681, 0.454], [-4.718, 2.55, 0.454], [-1.573, 5.681, 0.454], [-4.718, 7.647, 0.454], [-4.718, 5.681, 0.454], [1.573, 5.109, 2.27], [1.573, 3.217, 2.27], [-7.864, 5.109, 2.27], [-4.718, 8.314, 2.27], [-1.573, 5.109, 2.27], [-1.573, 3.217, 2.27], [-4.718, 5.109, 2.27], [-4.718, 3.217, 2.27], [0.0, 2.55, 3.178], [0.0, 0.584, 3.178], [-6.291, 7.647, 3.178], [-6.291, 5.681, 3.178], [-3.145, 2.55, 3.178], [0.0, 5.681, 3.178], [-3.145, 7.647, 3.178], [-3.145, 5.681, 3.178], [0.0, 0.012, 4.994], [-6.291, 8.314, 4.994], [-6.291, 5.109, 4.994], [-3.145, 8.314, 4.994], [0.0, 5.109, 4.994], [0.0, 3.217, 4.994], [-3.145, 5.109, 4.994], [-3.145, 3.217, 4.994], [1.577, 2.548, 5.908], [-7.863, 5.682, 5.893], [-4.721, 7.645, 5.906], [-4.72, 5.684, 5.894], [-1.569, 2.545, 5.899], [1.575, 5.681, 5.894], [-4.718, 2.547, 5.893], [-1.573, 5.683, 5.888], [-1.568, 5.099, 7.7], [-7.861, 5.096, 7.707], [1.588, 5.102, 7.714], [-4.722, 5.105, 7.711], [1.591, 3.206, 7.728], [-4.714, 3.21, 7.705], [-1.55, 3.204, 7.717], [-4.722, 8.297, 7.73], [0.003, 5.684, 8.578], [0.025, 2.526, 8.63], [0.02, 0.567, 8.612], [-3.137, 2.54, 8.592], [-3.141, 5.672, 8.591], [-6.298, 5.669, 8.611], [-3.136, 7.623, 8.604], [-6.289, 7.629, 8.666], [0.025, 5.12, 10.395], [0.06, 3.235, 10.446], [-6.252, 10.186, 10.456], [-6.338, 5.072, 10.428], [-3.154, 5.121, 10.418], [-3.126, 8.274, 10.424], [-3.133, 3.239, 10.406], [-6.289, 8.289, 10.517], [1.599, 5.774, 11.16], [-1.547, 2.607, 11.276], [-4.752, 5.646, 11.24], [-1.564, 5.694, 11.251], [-7.86, 7.549, 11.438], [-7.86, 5.642, 11.358], [-4.681, 7.623, 11.376], [-1.537, 7.656, 11.34], [1.581, 5.514, 13.333], [-5.216, 5.629, 13.302], [-1.281, 5.552, 13.374], [-8.011, 5.718, 14.003], [-0.114, 2.998, 13.89], [-6.444, 8.213, 14.28], [-3.504, 3.08, 13.885], [-3.517, 8.093, 13.85], [-5.967, 5.787, 16.204], [-3.293, 5.528, 15.141], [-0.446, 4.996, 16.166], [1.166, 2.42, 16.484], [-6.313, 9.928, 16.779], [-3.287, 3.604, 17.235], [-1.16, 2.116, 18.371], [-2.556, 7.28, 17.096], [-4.513, 5.789, 18.746], [0.9, 4.353, 18.68], [-7.321, 3.862, 18.603], [-1.645, 5.663, 19.406], [-6.198, 10.03, 20.665], [-3.925, 3.562, 20.478], [0.733, 6.266, 20.917], [-6.42, 5.033, 20.998], [-4.112, 7.168, 21.274], [-0.164, 3.208, 21.267]]}}], "notes_on_the_results": {"notes": ["the search could add or remove atoms at the chemical potentials given, as if from a reservoir, and the interface energy includes what that gained; had the two crystals been their only source, with pure elements left over or the alloy's proportions shifted, the same cells would give 1.80 J/m², or less if those elements reacted in turn"]}, "run_times": ["structure search with the learned potential PET-MAD, 2 runs (175 to 190 atoms): 455 to 890 s each on 16 vCPUs (AMD EPYC).", "r²SCAN relaxation in our DFT code, 2 runs (175 to 190 atoms): 206 to 333 s each on 16 vCPUs (Intel Xeon).", "r²SCAN single point in our DFT code (190 atoms): 1,539 s on 16 vCPUs (Intel Xeon).", "r²SCAN single point in our DFT code (175 atoms): 240 s on 16 vCPUs (Intel Xeon)."]}